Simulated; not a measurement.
{"formula": "Cs2AgScI6", "space_group": "Fm-3m", "property": "Bader charges", "method": {"name": "r²SCAN+rVV10, with Bader's analysis of the density", "program": "our DFT code", "known_error": "In our tests on over 100 crystals, our DFT code's and VASP's mean charges of an element differed by 0.01 e in the median, and by about 0.3 e at most, in perchlorates, where our DFT code's match a calculation with all the electrons."}, "notes": ["A Bader charge is not an oxidation state: in a salt it's usually smaller, and in an alloy it also counts how the atoms share the space.", "Our own script averages the atoms' charges, and gives any maximum of the density on a bond between two like atoms of a non-metal or metalloid to those atoms.", "The values leave out spin–orbit coupling.", "The remaining notes are on the crystal's structure and ground state.", "r²SCAN+rVV10 puts Cu's and Ag's filled d levels too high, so such a compound's gap is typically 1 to 2 eV too narrow, and can close.", "With spin–orbit coupling a gap in r²SCAN+rVV10 is usually too narrow, so it needn't be nearer the real one than the gap without."], "structure": {"cell": {"a": 11.728}, "sites": [["Cs", "8c", 0.25, 0.25, 0.25], ["Ag", "4a", 0, 0, 0], ["Sc", "4b", 0.5, 0.5, 0.5], ["I", "24e", 0.2546, 0, 0]], "relaxed_in": "r²SCAN+rVV10", "starting_structure": "a calculated one from the Open Quantum Materials Database"}, "values": {"mean_charges_e": {"Cs": 0.85, "Ag": 0.45, "Sc": 1.79, "I": -0.66}, "mean_basin_volumes_Å3": {"Cs": 41.3, "Ag": 20.0, "Sc": 11.4, "I": 48.2}}, "ground_state": {"method": "r²SCAN+rVV10", "program": "our DFT code", "energy_above_hull_meV_per_atom": 21, "magnetic_order": "none"}, "run_times": {"this_property": ["Our DFT code, r²SCAN+rVV10 single point with Bader charges (10 atoms, 5×5×5 k-mesh): 30 s on 4 vCPUs (Intel Xeon)."]}}